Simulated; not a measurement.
{"formula": "MoS2", "space_group": "P6_3/mmc", "property": "point defect", "of": {"defect": "interstitial Si"}, "method": {"name": "HSE06 supercell at one k-point, with the atoms relaxed from where r²SCAN+rVV10 left them after a search in PBEsol, and corrected for its size, with r²SCAN+rVV10's changes of energy in a larger supercell of 114 atoms", "program": "VASP 6.6.1, with our DFT code for the band gap and the permittivities, and pydefect 0.10.1 for the correction", "known_error": "This sort of defect wasn't checked systematically, but donors' levels deeper than 0.1 eV were 0.3 eV from measured ones on average, and anion vacancies' 0.5 eV; those tests had no larger supercell and no relaxation in the hybrid. This method failed a later check on impurities of many sorts, though it would have passed without the cases in Ge. It missed 11 of 52 measured levels, and we allowed at most a fifth. With each missed one put at a band edge, it was off by 17% of the gap on average, and a guess of mid-gap by 24%. That leaves out 54 more, which it hadn't settled or hadn't been run for. Of the 33 in hosts other than Ge it missed 2, and was off by 9%, against that guess's 24%."}, "notes": ["Charges from +4 to −2 were calculated, in a supercell of 54 atoms whose images lie 9.5 Å apart. There, at one mean-value k-point, away from Γ, VASP relaxed 32 defect structures with PBEsol, and then, with r²SCAN+rVV10, the best at each charge that the defect held. A relaxation stops, often at its first step in the second functional, once it is predicted to gain under 4 meV more in the first or 8 meV in the second, and that gain is counted. One that runs out of steps may have up to 50 meV left. The size correction (after Kumagai and Oba) uses a static permittivity of 5.8 to 14.8 by axis.", "Each charge's spin was chosen at a k-point that splits degenerate levels, and in PBEsol unless another came close there, so a higher one may be the true one. Only its likeliest places were calculated, so a lower one may have been missed. Only the nearest neighbours are listed, so longer bonds may be left out."], "caution": "Some of these results are doubtful; see the notes after them.", "structure": {"cell": {"a": 3.173, "c": 12.435}, "sites": [["Mo", "2c", "1/3", "2/3", 0.25], ["S", "4f", "1/3", "2/3", 0.6249]], "relaxed_in": "r²SCAN+rVV10", "starting_structure": "a measured one from the Crystallography Open Database"}, "values": {"host_band_gap_eV": 1.45, "stable_charges": [2, 1, -2], "further_charges_may_be_stable": true, "transition_levels": [{"charges": "+2/+1", "above_valence_band_eV": 0.84, "below_conduction_band_eV": 0.61}, {"charges": "+1/-2", "above_valence_band_eV": 1.07, "below_conduction_band_eV": 0.38}]}, "ground_state": {"method": "r²SCAN+rVV10", "program": "our DFT code", "energy_above_hull_meV_per_atom": 0, "magnetic_order": "none"}, "notes_on_the_results": {"notes": ["VASP then relaxed the perfect cell and six of the defect's structures in HSE06, on the same lattice but without dispersion forces. The perfect cell's atoms moved by up to 0.02 Å, which gained 0.19 eV, and the defect's structures were given the same moves beforehand. The valence-band top is the perfect cell's highest level, moved by r²SCAN's step from its k-point to the true top. The gap of 1.45 eV is HSE06's by our DFT code on r²SCAN's structure, less the 0.02 eV by which relaxing narrowed it at the cell's k-point.", "With r²SCAN+rVV10, VASP also relaxed the states that are stable or nearly so in a larger supercell, of 114 atoms whose images lie 13.8 Å apart, and corrected them likewise. That changed their energies by +0.14 eV at +2, −0.03 eV at +1, −0.08 eV at 0, +0.02 eV at −1 and +0.05 eV at −2. HSE06 wasn't run in that cell, and its energies at those charges are given the same changes. A still larger cell might move a level by up to as much again, either way.", "As the Fermi level rises through the gap, the defect's charge goes from +2 to +1, then −2. (+2/+1) lies 0.84 eV above the valence-band top and 0.61 eV below the conduction-band bottom. (+1/−2) lies 1.07 eV above the valence-band top and 0.38 eV below the conduction-band bottom. It takes more than one electron at once (negative U), and there the charge 0 lies 0.05 eV higher and −1 lies 0.40 eV higher.", "Counting from the valence-band top, the study from r²SCAN+rVV10's energies, in HSE06's gap of 1.47 eV on r²SCAN's structure, has (+2/+1) at 0.81 eV; (+1/0) at 1.12 eV; (0/−2) at 1.19 eV. Not all of that study's levels are settled.", "At a charge of +2, it has 6 S at 2.40 to 2.44 Å. At a charge of +1, with one unpaired electron and 60% of the atoms' spin on four Mo and one Si, it has 6 S at 2.42 Å. At a charge of −2, it has 1 S at 1.93 Å, and one S atom has moved 1.4 Å away from it.", "The defect's own relaxation in HSE06 gained 0.02 eV at +4, 0.00 eV at +2, 0.00 eV at +1, 0.01 eV at 0, 0.04 eV at −1 and 0.01 eV at −2.", "The following capture's numbers are only for information, and aren't settled, since one of its two states isn't counted as stable. At a charge of −1 the defect can capture an electron from the conduction-band bottom, which frees 0.78 eV. The atoms then rearrange, by 28.9 amu^½ Å in mass-weighted distance, and give 0.94 eV to phonons, which is more than that, so it gives off no light. An atom moves by 1.5 Å or more, so that distance is too long if a like site lies nearer. By the forces that set off that motion, the phonons' mean energy is 6 meV, and so the Huang–Rhys factor is 169. The two states' parabolas cross 0.01 eV up, which is the classical barrier to capture without light. Any error in HSE06's gap passes into these energies. This capture is at the level (−1/−2), 0.67 eV above the valence-band top and 0.78 eV below the conduction-band bottom. That isn't among the levels above, since the state at a charge of −1 misses being stable by 0.40 eV where it comes nearest. In that state, with one unpaired electron and 73% of the atoms' spin on six Mo, it has 6 S at 2.35 to 2.42 Å.", "At a charge of 0 at least one starting structure didn't settle, or rearranged the whole cell, and is left out.", "The functionals r²SCAN+rVV10 and HSE06 agree that this defect can turn positive (a donor level) or negative (an acceptor level), but not on its charges: in r²SCAN+rVV10 it is stable at a charge of +2, +1, 0 and −2; in HSE06 at +2, +1 and −2. A level counts here however deep it is, and needn't dope the crystal. Further charges may be stable in HSE06. The one level that can be compared is (+2/+1): r²SCAN+rVV10 and HSE06 put it 55% and 58% of the way up their gaps, and differ by 3% of the gap. Levels that aren't settled in r²SCAN+rVV10 are left out of this comparison, and the functionals may differ more on those. These results aren't independent: the hybrid starts from r²SCAN+rVV10's structures and spins and tries no other charge, and r²SCAN+rVV10 takes HSE06's band edges. The defect wasn't calculated in DD-RSH-CAM.", "Across a series of dopants between the atoms in this crystal, r²SCAN+rVV10 and HSE06 mostly agree on the trend of the levels that both give as values. Among 18 dopants, 64 pairs of those levels have the same charges and lie at least 5% of the gap apart in some functional, and both put 55 of these pairs in the same order. That leaves out any level that one of them doesn't settle, on which they may agree less. On whether a dopant can turn positive, negative, both or neither anywhere in the gap, they agree for 22 of the 23 whose stable charges both give. DD-RSH-CAM has too few of those levels to be compared.", "The remaining notes are on the crystal's structure and ground state.", "At its size, the gap in r²SCAN+rVV10 is typically 20 to 40% too narrow, by our tests, and can be under half the real one."]}, "run_times": {"this_property": ["Our DFT code, r²SCAN single point, 2 runs (6 atoms): 4 s (98 k-points) and 9 s (432 k-points) on 4 vCPUs (Intel Xeon).", "Our DFT code, r²SCAN single point with band energies, 4 runs (6 atoms): from 7 s (98 k-points, bands at 8 k-points) to 11 s (98 k-points, bands at 79 k-points) on 4 vCPUs (Intel Xeon), summing to 34 s.", "Our DFT code, HSE06 single point with band energies (6 atoms, 243 k-points, bands at 4 k-points): 47 s on 16 vCPUs (Intel Xeon).", "Our DFT code, r²SCAN DFPT Γ-point phonons, permittivity and Born charges with their ground state (6 atoms, 243 k-points, further k-points of its own for the field's response): 12 s on 16 vCPUs (Intel Xeon).", "pydefect, finite-size charge corrections, 42 runs: 2 to 4 s each on 4 vCPUs (AMD EPYC), summing to 95 s.", "Its runs, timed or not, include those on the perfect crystal, and the semilocal search for the defect's structures."]}}